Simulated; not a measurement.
{"series": "the reactions of one O vacancy (at O227, a vacancy of O) in a stack of monoclinic HfO₂(001) on amorphous SiO₂, by the reagent", "what_changes": "the reagent", "about": "These values are gathered from the members' own records, and the series may have further members that aren't given here. A pair of members is compared in the methods that have both. The methods disagree on it if two put it in opposite orders, each by more than any stated margin, and it's otherwise too close to tell if one is within that margin. Signs are counted likewise. A percentage is null where the mean size is within the margin. Agreement between methods doesn't show that they're right.", "quantities": [{"quantity": "the barrier from the start, in eV", "methods_and_checks": [{"for": ["H that leaves", "a proton that strips its H"], "about": "Plane-wave PAW DFT, with waves that fade out about a cutoff of 510 eV and end at 561, the one k-point (¼, ¼, ¼) and 0.01 eV of Gaussian smearing. A learned potential proposed each route, and r²SCAN and HSE06 each relaxed its ends and its elastic band, unless a member's note says otherwise. The other hybrids are single points on HSE06's path, and the other functionals on r²SCAN's. Each member has its own lowest route, so the partner atoms can differ, as well as what the series changes. A route has a start and an end. Each is this route's own local minimum, with the reactants or the products side by side, and their lowest form can lie well under it. Against 10 measured activation energies of H₂'s reaction with dangling bonds and of the H's loss, with zero-point terms, HSE06 was 0.35 eV off on average (16% of their size). That missed our marks, but beat predicting no change between like cases. The others' mean misses were: HISS 0.36 eV (17%), r²SCAN 0.39 eV (18%). At the Si and Ge of a channel, its barriers counted from H₂ in the gas were on average 0.33 eV too low (21%), and its energies to free an H atom 0.48 eV too high (18%). Some of the measured barriers count from H₂ dissolved in the oxide, which could move that first error by 0.1 eV (6%) either way. Those are all in Si, SiGe, SiC or SiO₂, and no other material's, passivant's or step's energy was checked."}, {"for": ["H₂"], "about": "Plane-wave PAW DFT, with waves that fade out about a cutoff of 510 eV and end at 561, the one k-point (¼, ¼, ¼) and 0.01 eV of Gaussian smearing. A learned potential proposed each route, and r²SCAN and HSE06 each relaxed its ends and its elastic band, unless a member's note says otherwise. The other hybrids are single points on HSE06's path, and the other functionals on r²SCAN's. Each member has its own lowest route, so the partner atoms can differ, as well as what the series changes. A route has a start and an end. Each is this route's own local minimum, with the reactants or the products side by side, and their lowest form can lie well under it. A site alone was relaxed once from the clean stack's structure, with no search for lower forms. Against 10 measured activation energies of H₂'s reaction with dangling bonds and of the H's loss, with zero-point terms, HSE06 was 0.35 eV off on average (16% of their size). That missed our marks, but beat predicting no change between like cases. The others' mean misses were: HISS 0.36 eV (17%), r²SCAN 0.39 eV (18%). At the Si and Ge of a channel, its barriers counted from H₂ in the gas were on average 0.33 eV too low (21%), and its energies to free an H atom 0.48 eV too high (18%). Some of the measured barriers count from H₂ dissolved in the oxide, which could move that first error by 0.1 eV (6%) either way. Those are all in Si, SiGe, SiC or SiO₂, and no other material's, passivant's or step's energy was checked."}], "members": [{"member": "H that leaves", "note": "The step is H in the O vacancy → the vacancy + H on a nearby anion, in a cell of charge +1. In HSE06 the program warned that an end may lie above its minimum, which would make the barrier from it too low. In HSE06 the path dips at least 0.14 eV under its start on that side of the top, so the barrier from that dip is higher."}, {"member": "H₂", "note": "The step is the O vacancy + H₂ → 2 H on its cations.", "HSE06": 0.82, "HISS": 0.85, "r²SCAN": 0.74, "r²SCAN+rVV10": 0.73, "RPBE": 1.05}, {"member": "a proton that strips its H", "note": "The step is H in the O vacancy + H on a nearby anion → the vacancy + H₂, in a cell of charge +2. In HSE06 and r²SCAN the step between the relaxed ends differs from its name, as Si161–O249 also breaks. In HSE06 and r²SCAN an atom over 5 Å away moves by over 0.4 Å between the ends, so the energies may include a change in the stack itself. In HSE06 the path passes a well of at least 0.39 eV, so it is more than one step, and only one of its tops was climbed. In r²SCAN the path passes a well of at least 0.60 eV, so it is more than one step, and only one of its tops was climbed. The two paths differ in whether Hf36–O117 and Hf45–O146 change, so some of the functionals' spread may come from that.", "HSE06": 2.52, "HISS": 2.74, "r²SCAN": 2.4}]}, {"quantity": "the reverse barrier, in eV", "methods_and_checks": [{"for": ["H that leaves", "a proton that strips its H"], "about": "Plane-wave PAW DFT, with waves that fade out about a cutoff of 510 eV and end at 561, the one k-point (¼, ¼, ¼) and 0.01 eV of Gaussian smearing. A learned potential proposed each route, and r²SCAN and HSE06 each relaxed its ends and its elastic band, unless a member's note says otherwise. The other hybrids are single points on HSE06's path, and the other functionals on r²SCAN's. Each member has its own lowest route, so the partner atoms can differ, as well as what the series changes. A route has a start and an end. Each is this route's own local minimum, with the reactants or the products side by side, and their lowest form can lie well under it. Against 10 measured activation energies of H₂'s reaction with dangling bonds and of the H's loss, with zero-point terms, HSE06 was 0.35 eV off on average (16% of their size). That missed our marks, but beat predicting no change between like cases. The others' mean misses were: HISS 0.36 eV (17%), r²SCAN 0.39 eV (18%). At the Si and Ge of a channel, its barriers counted from H₂ in the gas were on average 0.33 eV too low (21%), and its energies to free an H atom 0.48 eV too high (18%). Some of the measured barriers count from H₂ dissolved in the oxide, which could move that first error by 0.1 eV (6%) either way. Those are all in Si, SiGe, SiC or SiO₂, and no other material's, passivant's or step's energy was checked."}, {"for": ["H₂"], "about": "Plane-wave PAW DFT, with waves that fade out about a cutoff of 510 eV and end at 561, the one k-point (¼, ¼, ¼) and 0.01 eV of Gaussian smearing. A learned potential proposed each route, and r²SCAN and HSE06 each relaxed its ends and its elastic band, unless a member's note says otherwise. The other hybrids are single points on HSE06's path, and the other functionals on r²SCAN's. Each member has its own lowest route, so the partner atoms can differ, as well as what the series changes. A route has a start and an end. Each is this route's own local minimum, with the reactants or the products side by side, and their lowest form can lie well under it. A site alone was relaxed once from the clean stack's structure, with no search for lower forms. Against 10 measured activation energies of H₂'s reaction with dangling bonds and of the H's loss, with zero-point terms, HSE06 was 0.35 eV off on average (16% of their size). That missed our marks, but beat predicting no change between like cases. The others' mean misses were: HISS 0.36 eV (17%), r²SCAN 0.39 eV (18%). At the Si and Ge of a channel, its barriers counted from H₂ in the gas were on average 0.33 eV too low (21%), and its energies to free an H atom 0.48 eV too high (18%). Some of the measured barriers count from H₂ dissolved in the oxide, which could move that first error by 0.1 eV (6%) either way. Those are all in Si, SiGe, SiC or SiO₂, and no other material's, passivant's or step's energy was checked."}], "members": [{"member": "H that leaves", "note": "The step is H in the O vacancy → the vacancy + H on a nearby anion, in a cell of charge +1. In HSE06 the program warned that an end may lie above its minimum, which would make the barrier from it too low. In HSE06 the path dips at least 0.14 eV under its start on that side of the top, so the barrier from that dip is higher.", "HSE06": 0.63, "HISS": 0.72, "r²SCAN": 0.58}, {"member": "H₂", "note": "The step is the O vacancy + H₂ → 2 H on its cations.", "HSE06": 1.7, "HISS": 1.94, "r²SCAN+rVV10": 1.63, "RPBE": 1.42}, {"member": "a proton that strips its H", "note": "The step is H in the O vacancy + H on a nearby anion → the vacancy + H₂, in a cell of charge +2. In HSE06 and r²SCAN the step between the relaxed ends differs from its name, as Si161–O249 also breaks. In HSE06 and r²SCAN an atom over 5 Å away moves by over 0.4 Å between the ends, so the energies may include a change in the stack itself. In HSE06 the path passes a well of at least 0.39 eV, so it is more than one step, and only one of its tops was climbed. In r²SCAN the path passes a well of at least 0.60 eV, so it is more than one step, and only one of its tops was climbed. The two paths differ in whether Hf36–O117 and Hf45–O146 change, so some of the functionals' spread may come from that."}]}, {"quantity": "the reaction energy, in eV", "methods_and_checks": [{"for": ["H that leaves", "a proton that strips its H"], "about": "Plane-wave PAW DFT, with waves that fade out about a cutoff of 510 eV and end at 561, the one k-point (¼, ¼, ¼) and 0.01 eV of Gaussian smearing. A learned potential proposed each route, and r²SCAN and HSE06 each relaxed its ends and its elastic band, unless a member's note says otherwise. The other hybrids are single points on HSE06's path, and the other functionals on r²SCAN's. Each member has its own lowest route, so the partner atoms can differ, as well as what the series changes. A route has a start and an end. Each is this route's own local minimum, with the reactants or the products side by side, and their lowest form can lie well under it. Against 10 measured activation energies of H₂'s reaction with dangling bonds and of the H's loss, with zero-point terms, HSE06 was 0.35 eV off on average (16% of their size). That missed our marks, but beat predicting no change between like cases. The others' mean misses were: HISS 0.36 eV (17%), r²SCAN 0.39 eV (18%). At the Si and Ge of a channel, its barriers counted from H₂ in the gas were on average 0.33 eV too low (21%), and its energies to free an H atom 0.48 eV too high (18%). Some of the measured barriers count from H₂ dissolved in the oxide, which could move that first error by 0.1 eV (6%) either way. Those are all in Si, SiGe, SiC or SiO₂, and no other material's, passivant's or step's energy was checked."}, {"for": ["H₂"], "about": "Plane-wave PAW DFT, with waves that fade out about a cutoff of 510 eV and end at 561, the one k-point (¼, ¼, ¼) and 0.01 eV of Gaussian smearing. A learned potential proposed each route, and r²SCAN and HSE06 each relaxed its ends and its elastic band, unless a member's note says otherwise. The other hybrids are single points on HSE06's path, and the other functionals on r²SCAN's. Each member has its own lowest route, so the partner atoms can differ, as well as what the series changes. A route has a start and an end. Each is this route's own local minimum, with the reactants or the products side by side, and their lowest form can lie well under it. A site alone was relaxed once from the clean stack's structure, with no search for lower forms. Against 10 measured activation energies of H₂'s reaction with dangling bonds and of the H's loss, with zero-point terms, HSE06 was 0.35 eV off on average (16% of their size). That missed our marks, but beat predicting no change between like cases. The others' mean misses were: HISS 0.36 eV (17%), r²SCAN 0.39 eV (18%). At the Si and Ge of a channel, its barriers counted from H₂ in the gas were on average 0.33 eV too low (21%), and its energies to free an H atom 0.48 eV too high (18%). Some of the measured barriers count from H₂ dissolved in the oxide, which could move that first error by 0.1 eV (6%) either way. Those are all in Si, SiGe, SiC or SiO₂, and no other material's, passivant's or step's energy was checked."}], "members": [{"member": "H that leaves", "note": "The step is H in the O vacancy → the vacancy + H on a nearby anion, in a cell of charge +1. In HSE06 the program warned that an end may lie above its minimum, which would make the barrier from it too low. In HSE06 the path dips at least 0.14 eV under its start on that side of the top, so the barrier from that dip is higher.", "HSE06": 1.52, "HISS": 1.69, "r²SCAN": 1.62}, {"member": "H₂", "note": "The step is the O vacancy + H₂ → 2 H on its cations.", "HSE06": -0.88, "HISS": -1.09, "r²SCAN": -0.91, "r²SCAN+rVV10": -0.9, "RPBE": -0.37}, {"member": "a proton that strips its H", "note": "The step is H in the O vacancy + H on a nearby anion → the vacancy + H₂, in a cell of charge +2. In HSE06 and r²SCAN the step between the relaxed ends differs from its name, as Si161–O249 also breaks. In HSE06 and r²SCAN an atom over 5 Å away moves by over 0.4 Å between the ends, so the energies may include a change in the stack itself. In HSE06 the path passes a well of at least 0.39 eV, so it is more than one step, and only one of its tops was climbed. In r²SCAN the path passes a well of at least 0.60 eV, so it is more than one step, and only one of its tops was climbed. The two paths differ in whether Hf36–O117 and Hf45–O146 change, so some of the functionals' spread may come from that."}]}]}